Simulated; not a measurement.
{"material": "monolayer WSSe (Se side down) on NiAl(110)", "family": "contacts to monolayer semiconductors", "design": {"channel": "Se-down-WSSe", "contact": "NiAl", "face": null}, "system": "monolayer WSSe (Se side down) on NiAl(110)", "channel": "WSSe (Se side down)", "contact": "NiAl", "contact_structure": "B2", "contact_face": "(110)", "method": "One unstrained sheet on a slab of the contact, relaxed in r²SCAN+rVV10 by our DFT code, with 0.1 eV of Gaussian smearing, from a structure that the learned potential PET-MAD had chosen and relaxed. The free sheet's HSE06 band edges, with spin–orbit shifts from r²SCAN in VASP, are placed by the electrostatic potential at the sheet's innermost atoms. The values are the cells' weighted mean.", "check_against_measurements": {"summary": "Against published spectra of 18 monolayers on clean conductors (such as those of Bruix et al.), hole barriers were 0.20 eV off (root mean square, and 0.64 at worst), and the change from one channel to another 0.13 eV off, while three monolayer transistors' electron barriers (Xing et al. and Liu et al.) were 0.16 to 0.63 eV under the calculated ones. The change from one contact to another is much less sure: in those spectra it was 0.23 eV off, no better than predicting no change (0.20), and in devices, mostly of thicker flakes that were calculated as one sheet, it was 0.34 eV off against 0.42, a gain that rests on one laboratory's series, with only 5 of 14 large calculated changes measured at half their size or more. One more measured contact gave no result, as its relaxation didn't settle. A later comparison, with one spectrum each of MoSSe, WSSe, PtTe₂, phosphorene, arsenene and PbI₂ (such as that of Sakano et al.), was worse: their hole barriers were 0.38 eV off (0.73 for phosphorene), and a change of channel 0.41 eV, against 0.73 for predicting none. Beyond those, only the dichalcogenides of Mo and W, PtSe₂, InSe and GaSe were compared. The other properties, the metallic compounds and most of the other contacts weren't.", "properties": {"electron barrier": {"bar": "missed, with an error of 0.23 eV in a change of contact in spectra, against 0.20 for predicting no change, though it met the bar in devices and, over all the spectra, for a change of channel", "least_change_taken_as_resolved": "0.45 eV"}, "hole barrier": {"bar": "missed, with an error of 0.23 eV in a change of contact in spectra, against 0.20 for predicting no change, though it met the bar in devices and, over all the spectra, for a change of channel", "least_change_taken_as_resolved": "0.45 eV"}}, "failed": {"a barrier's change between two contacts, against spectra": "an error in a change of 0.23 eV, against a bar of 0.40 and 0.20 for predicting no change, though it beat that against devices"}}, "limits": "This is an ideal, clean and static contact to an undoped sheet, unlike a metal that is evaporated straight onto one. The free sheet's edges are moved rigidly, which leaves out the contact's screening of the gap and the mixing of their states. Barriers read from transistors can be far lower. Only pure Fe, Co and Ni have spin, and no charge density wave is looked for, though a contact's free top layer can relax into one. The sheet can shift one thin slab's work function by up to about 0.3 eV.", "notes": ["its edges are moved with the potential at its middle, so once carriers enter a band that lies on one side, the barriers can be off by about 0.3 eV"], "definitions": "The electron barrier is the sheet's conduction edge less the Fermi level, and the hole barrier the Fermi level less its valence edge. The spacing is between the two facing planes of atoms. The work of separation parts the two without letting either relax.", "free_sheet": {"structure": "Janus 2H", "lattice_A": [3.233, 3.233], "ionisation_energy_eV": 5.216, "electron_affinity_eV": 3.286}, "values": {"electron_barrier_eV": 1.398, "hole_barrier_eV": 0.532, "work_function_of_slab_underside_eV": 4.881, "vacuum_level_change_on_adding_sheet_eV": 0.532, "rigid_work_of_separation_J_per_m2": 0.356, "spacing_between_outer_planes_A": 3.514}, "cells": [{"contact_thickness": "5 planes", "contact_strains": [0.0002, -0.02], "area_A2": 45.26, "weight": 0.5, "values": {"electron_barrier_eV": 1.397, "hole_barrier_eV": 0.533, "work_function_of_slab_underside_eV": 4.883, "vacuum_level_change_on_adding_sheet_eV": 0.528, "rigid_work_of_separation_J_per_m2": 0.357, "spacing_between_outer_planes_A": 3.509}, "largest_force_eV_per_A": 0.03, "structure_from_learned_potential": {"cell_A": [[0.0, 5.6, 0.0], [-8.082, -2.8, 0.0], [0.0, 0.0, 28.356]], "symbols": ["W", "S", "Se", "W", "S", "Se", "W", "S", "Se", "W", "S", "Se", "W", "S", "Se", "Al", "Al", "Al", "Al", "Ni", "Ni", "Ni", "Ni", "Al", "Al", "Al", "Al", "Ni", "Ni", "Ni", "Ni", "Al", "Al", "Al", "Al", "Ni", "Ni", "Ni", "Ni", "Al", "Al", "Al", "Al", "Ni", "Ni", "Ni", "Ni", "Al", "Al", "Al", "Al", "Ni", "Ni", "Ni", "Ni"], "positions_A": [[-8.088, 2.453, 19.799], [-8.088, 4.322, 21.347], [-8.087, 4.34, 18.141], [-4.856, 2.459, 19.818], [-4.855, 4.328, 21.356], [-4.862, 4.325, 18.131], [-6.469, 5.27, 19.818], [-6.477, 7.133, 21.353], [-6.454, 7.123, 18.097], [-1.625, 2.471, 19.818], [-1.616, 4.333, 21.352], [-1.638, 4.323, 18.096], [-3.237, 5.258, 19.818], [-3.239, 7.128, 21.356], [-3.229, 7.125, 18.132], [0.001, 0.017, 15.23], [-4.047, -0.0, 15.24], [0.001, 2.781, 15.246], [-4.034, 2.8, 15.241], [-2.037, 1.39, 15.173], [-6.079, 1.404, 15.262], [-2.001, 4.204, 15.262], [-6.043, -1.409, 15.173], [-6.062, 2.8, 13.229], [-2.021, 0.0, 13.229], [-6.062, 0.0, 13.229], [-2.021, 2.8, 13.229], [0.0, 1.4, 13.16], [-4.041, 1.4, 13.16], [0.0, 4.2, 13.16], [-4.041, -1.4, 13.16], [-4.041, 2.8, 11.15], [0.0, 0.0, 11.15], [-4.041, 0.0, 11.15], [0.0, 2.8, 11.15], [-6.062, -1.4, 11.162], [-2.021, 1.4, 11.162], [-6.062, 1.4, 11.162], [-2.021, 4.2, 11.162], [-2.021, 2.8, 9.102], [-6.062, 2.8, 9.102], [-2.021, 0.0, 9.102], [-6.062, 0.0, 9.102], [-4.041, -1.4, 9.146], [0.0, 1.4, 9.146], [-4.041, 1.4, 9.146], [0.0, 4.2, 9.146], [-8.082, 0.0, 7.0], [-4.041, 2.8, 7.0], [-8.082, 2.8, 7.0], [-4.041, 0.0, 7.0], [-2.021, 4.2, 7.151], [-6.062, -1.4, 7.151], [-2.021, 1.4, 7.151], [-6.062, 1.4, 7.151]]}, "structure_after_dft": {"cell_A": [[0.0, 5.6, 0.0], [-8.082, -2.8, 0.0], [0.0, 0.0, 28.356]], "symbols": ["W", "S", "Se", "W", "S", "Se", "W", "S", "Se", "W", "S", "Se", "W", "S", "Se", "Al", "Al", "Al", "Al", "Ni", "Ni", "Ni", "Ni", "Al", "Al", "Al", "Al", "Ni", "Ni", "Ni", "Ni", "Al", "Al", "Al", "Al", "Ni", "Ni", "Ni", "Ni", "Al", "Al", "Al", "Al", "Ni", "Ni", "Ni", "Ni", "Al", "Al", "Al", "Al", "Ni", "Ni", "Ni", "Ni"], "positions_A": [[-8.091, 2.548, 20.266], [-8.091, 4.417, 21.796], [-8.091, 4.422, 18.569], [-4.859, 2.55, 20.269], [-4.857, 4.418, 21.799], [-4.859, 4.418, 18.57], [-6.473, 5.353, 20.269], [-6.476, 7.218, 21.8], [-6.471, 7.216, 18.564], [-1.626, 2.554, 20.269], [-1.623, 4.418, 21.8], [-1.628, 4.416, 18.564], [-3.24, 5.35, 20.269], [-3.242, 7.218, 21.799], [-3.24, 7.218, 18.57], [-0.0, 0.002, 15.135], [-4.043, -0.001, 15.142], [-0.0, 2.795, 15.15], [-4.04, 2.798, 15.143], [-2.023, 1.398, 14.964], [-6.065, 1.4, 14.984], [-2.017, 4.199, 14.984], [-6.06, -1.402, 14.964], [-6.062, 2.8, 13.029], [-2.021, 0.0, 13.029], [-6.062, 0.0, 13.029], [-2.021, 2.8, 13.029], [0.0, 1.4, 13.004], [-4.041, 1.4, 13.004], [0.0, 4.2, 13.004], [-4.041, -1.4, 13.004], [-4.041, 2.8, 10.982], [0.0, 0.0, 10.982], [-4.041, 0.0, 10.982], [0.0, 2.8, 10.982], [-6.062, -1.4, 10.985], [-2.021, 1.4, 10.985], [-6.062, 1.4, 10.985], [-2.021, 4.2, 10.985], [-2.021, 2.8, 8.943], [-6.062, 2.8, 8.943], [-2.021, 0.0, 8.943], [-6.062, 0.0, 8.943], [-4.041, -1.4, 8.957], [0.0, 1.4, 8.957], [-4.041, 1.4, 8.957], [0.0, 4.2, 8.957], [-8.082, 0.0, 6.807], [-4.041, 2.8, 6.807], [-8.082, 2.8, 6.807], [-4.041, 0.0, 6.807], [-2.021, 4.2, 7.006], [-6.062, -1.4, 7.006], [-2.021, 1.4, 7.006], [-6.062, 1.4, 7.006]]}}, {"contact_thickness": "6 planes", "contact_strains": [0.0002, -0.02], "area_A2": 45.26, "weight": 0.5, "values": {"electron_barrier_eV": 1.399, "hole_barrier_eV": 0.531, "work_function_of_slab_underside_eV": 4.879, "vacuum_level_change_on_adding_sheet_eV": 0.535, "rigid_work_of_separation_J_per_m2": 0.356, "spacing_between_outer_planes_A": 3.519}, "largest_force_eV_per_A": 0.009, "structure_from_learned_potential": {"cell_A": [[0.0, 5.6, 0.0], [-8.082, -2.8, 0.0], [0.0, 0.0, 30.398]], "symbols": ["W", "S", "Se", "W", "S", "Se", "W", "S", "Se", "W", "S", "Se", "W", "S", "Se", "Al", "Al", "Al", "Al", "Ni", "Ni", "Ni", "Ni", "Al", "Al", "Al", "Al", "Ni", "Ni", "Ni", "Ni", "Al", "Al", "Al", "Al", "Ni", "Ni", "Ni", "Ni", "Al", "Al", "Al", "Al", "Ni", "Ni", "Ni", "Ni", "Al", "Al", "Al", "Al", "Ni", "Ni", "Ni", "Ni", "Al", "Al", "Al", "Al", "Ni", "Ni", "Ni", "Ni"], "positions_A": [[-10.508, 2.477, 21.86], [-10.517, 4.34, 23.394], [-10.494, 4.331, 20.14], [-7.276, 2.466, 21.86], [-7.278, 4.336, 23.398], [-7.269, 4.332, 20.175], [-8.896, 5.266, 21.86], [-8.894, 7.135, 23.398], [-8.902, 7.132, 20.174], [-4.045, 2.461, 21.841], [-4.045, 4.329, 23.389], [-4.044, 4.347, 20.182], [-5.665, 5.278, 21.86], [-5.656, 7.14, 23.394], [-5.677, 7.13, 20.138], [-0.005, -0.0, 17.282], [-4.039, -0.018, 17.288], [0.008, 2.8, 17.281], [-4.039, 2.816, 17.271], [-2.036, 1.404, 17.303], [-6.042, 1.404, 17.304], [-2.001, 4.19, 17.215], [-6.077, -1.41, 17.215], [-6.062, 2.8, 15.273], [-2.021, 0.0, 15.273], [-6.062, 0.0, 15.273], [-2.021, 2.8, 15.273], [0.0, 1.4, 15.2], [-4.041, 1.4, 15.2], [0.0, 4.2, 15.2], [-4.041, -1.4, 15.2], [-4.041, 2.8, 13.187], [0.0, 0.0, 13.187], [-4.041, 0.0, 13.187], [0.0, 2.8, 13.187], [-6.062, -1.4, 13.214], [-2.021, 1.4, 13.214], [-6.062, 1.4, 13.214], [-2.021, 4.2, 13.214], [-2.021, 2.8, 11.163], [-6.062, 2.8, 11.163], [-2.021, 0.0, 11.163], [-6.062, 0.0, 11.163], [-4.041, -1.4, 11.143], [0.0, 1.4, 11.143], [-4.041, 1.4, 11.143], [0.0, 4.2, 11.143], [-8.082, 0.0, 9.094], [-4.041, 2.8, 9.094], [-8.082, 2.8, 9.094], [-4.041, 0.0, 9.094], [-2.021, 4.2, 9.148], [-6.062, -1.4, 9.148], [-2.021, 1.4, 9.148], [-6.062, 1.4, 9.148], [-6.062, 0.0, 7.0], [-2.021, 2.8, 7.0], [-6.062, 2.8, 7.0], [-2.021, 0.0, 7.0], [0.0, 4.2, 7.146], [-4.041, -1.4, 7.146], [0.0, 1.4, 7.146], [-4.041, 1.4, 7.146]]}, "structure_after_dft": {"cell_A": [[0.0, 5.6, 0.0], [-8.082, -2.8, 0.0], [0.0, 0.0, 30.398]], "symbols": ["W", "S", "Se", "W", "S", "Se", "W", "S", "Se", "W", "S", "Se", "W", "S", "Se", "Al", "Al", "Al", "Al", "Ni", "Ni", "Ni", "Ni", "Al", "Al", "Al", "Al", "Ni", "Ni", "Ni", "Ni", "Al", "Al", "Al", "Al", "Ni", "Ni", "Ni", "Ni", "Al", "Al", "Al", "Al", "Ni", "Ni", "Ni", "Ni", "Al", "Al", "Al", "Al", "Ni", "Ni", "Ni", "Ni", "Al", "Al", "Al", "Al", "Ni", "Ni", "Ni", "Ni"], "positions_A": [[-10.515, 2.565, 22.332], [-10.517, 4.43, 23.863], [-10.514, 4.428, 20.628], [-7.281, 2.562, 22.332], [-7.283, 4.43, 23.862], [-7.282, 4.43, 20.631], [-8.901, 5.362, 22.332], [-8.899, 7.229, 23.862], [-8.901, 7.23, 20.631], [-4.05, 2.56, 22.33], [-4.05, 4.429, 23.859], [-4.05, 4.433, 20.632], [-5.668, 5.365, 22.332], [-5.665, 7.23, 23.863], [-5.669, 7.228, 20.627], [-0.001, -0.002, 17.204], [-4.042, -0.006, 17.211], [0.001, 2.798, 17.204], [-4.041, 2.802, 17.196], [-2.023, 1.399, 17.024], [-6.059, 1.399, 17.026], [-2.018, 4.198, 17.01], [-6.064, -1.402, 17.01], [-6.062, 2.8, 15.084], [-2.021, 0.0, 15.084], [-6.062, 0.0, 15.084], [-2.021, 2.8, 15.084], [0.0, 1.4, 15.069], [-4.041, 1.4, 15.069], [0.0, 4.2, 15.069], [-4.041, -1.4, 15.069], [-4.041, 2.8, 13.037], [0.0, 0.0, 13.037], [-4.041, 0.0, 13.037], [0.0, 2.8, 13.037], [-6.062, -1.4, 13.057], [-2.021, 1.4, 13.057], [-6.062, 1.4, 13.057], [-2.021, 4.2, 13.057], [-2.021, 2.8, 11.009], [-6.062, 2.8, 11.009], [-2.021, 0.0, 11.009], [-6.062, 0.0, 11.009], [-4.041, -1.4, 10.992], [0.0, 1.4, 10.992], [-4.041, 1.4, 10.992], [0.0, 4.2, 10.992], [-8.082, 0.0, 8.967], [-4.041, 2.8, 8.967], [-8.082, 2.8, 8.967], [-4.041, 0.0, 8.967], [-2.021, 4.2, 8.972], [-6.062, -1.4, 8.972], [-2.021, 1.4, 8.972], [-6.062, 1.4, 8.972], [-6.062, 0.0, 6.827], [-2.021, 2.8, 6.827], [-6.062, 2.8, 6.827], [-2.021, 0.0, 6.827], [0.0, 4.2, 7.04], [-4.041, -1.4, 7.04], [0.0, 1.4, 7.04], [-4.041, 1.4, 7.04]]}}], "notes_on_the_results": {"notes": ["the sheet is polar, so its ionisation energy and affinity are those of the side that faces the contact; on the free sheet's far side the vacuum level differs from that side's by +0.71 eV, in r²SCAN"]}, "run_times": ["starting structure from the learned potential PET-MAD, 2 runs (55 to 63 atoms): 57 to 61 s each on 16 vCPUs (AMD EPYC).", "r²SCAN+rVV10 relaxation in our DFT code, 2 runs (55 to 63 atoms): 416 to 520 s each on 16 vCPUs (AMD EPYC, Intel Xeon).", "r²SCAN+rVV10 single point in our DFT code, 2 runs (55 to 63 atoms): 138 to 145 s each on 16 vCPUs (AMD EPYC).", "r²SCAN+rVV10 single points on the whole and its two parts in our DFT code, 2 runs (55 to 63 atoms): 99 to 131 s each on 16 vCPUs (AMD EPYC)."]}